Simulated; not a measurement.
{"formula": "La2CoCu", "space_group": "P2_1/m", "property": "altermagnetism and spin splitting", "method": {"name": "r²SCAN", "program": "dft", "known_error": "Its classing of a given order agreed with a second analysis for all 137 antiferromagnets in our tests, so it is as sure as the calculated order and structure."}, "notes": ["These values belong to the calculated collinear order, which may well not be the real one, and another order would have others.", "The remaining notes are on the crystal's structure and ground state.", "r²SCAN puts the magnetic metals Cr, Fe and Co too low in energy beside many of their compounds, so one that has been made can seem unstable, most of all where that element is among its competing phases.", "r²SCAN can give a metal moments that are too large, or that the real one lacks, and can choose the wrong order."], "structure": {"cell": {"a": 5.479, "b": 4.641, "c": 8.037, "beta": 111.83}, "sites": [["La", "2e", 0.1983, 0.25, 0.4248], ["La", "2e", 0.2259, 0.25, 0.9342], ["Co", "2e", 0.6319, 0.25, 0.2777], ["Cu", "2e", 0.6212, 0.25, 0.7749]], "relaxed_in": "r²SCAN", "starting_structure": "a calculated one from the Alexandria database"}, "values": {"is_altermagnet": false, "largest_spin_moment_within_a_sphere_μB": 1.27}, "ground_state": {"method": "r²SCAN", "program": "dft", "energy_above_hull_meV_per_atom": 104, "magnetic_order": "antiferromagnetic"}, "notes_on_the_results": {"notes": ["In the calculated order, spins are parallel out to 4.75 Å, and opposed in all of the Co–Co pairs at 4.87 Å and in all at 4.91 Å. The real crystal's pattern can be another.", "It isn't an altermagnet, since a translation takes one spin's atoms to the other's, which makes the two spins' bands the same at every k-point. None of the orders that were searched is one."]}}